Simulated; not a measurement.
{"formula": "C11H15N5O2", "space_group": "P-1", "property": "electric field gradients and quadrupole couplings", "method": {"name": "r²SCAN+rVV10", "program": "dft", "known_error": "In our tests on 74 crystals, 83 quadrupole couplings of various elements lay typically 10% from the measured ones, and within 25% four times in five, though small ones can be far off."}, "notes": ["The gradients are for atoms at rest. Vzz is the tensor's principal value of largest size. A coupling is the size of eQVzz/h, for the isotope's tabulated quadrupole moment Q (Stone, IAEA, INDC(NDS)-0833, 2021). A site's number counts its element's sites in the structure's order.", "Our tests had no ²H, and no ¹⁴N in a molecule. Where water or a CH₃, NH₃ or NH₄ group turns, a measured coupling is an average, and can be far smaller.", "The remaining notes are on the crystal's structure and ground state.", "In a crystal of molecules, the gap in r²SCAN+rVV10 was typically 35 to 45% narrower than by G₀W₀ in our tests."], "caution": "Some of these results are doubtful; see the notes after them.", "structure": {"cell": {"a": 7.024, "b": 9.157, "c": 9.133, "alpha": 102.24, "beta": 91.53, "gamma": 101.29}, "sites": [["C", "2i", 0.0138, 0.2206, 0.1051], ["C", "2i", 0.1486, 0.7449, 0.4391], ["C", "2i", 0.1433, 0.1505, 0.1731], ["C", "2i", 0.1758, 0.172, 0.8887], ["C", "2i", 0.2189, 0.6558, 0.3006], ["C", "2i", 0.2606, 0.6453, 0.882], ["C", "2i", 0.2824, 0.0947, 0.0848], ["C", "2i", 0.3164, 0.0584, 0.312], ["C", "2i", 0.3729, 0.5766, 0.7544], ["C", "2i", 0.3799, 0.5769, 0.3378], ["C", "2i", 0.4762, 0.5071, 0.2002], ["H", "2i", 0.0789, 0.2006, 0.4656], ["H", "2i", 0.0956, 0.5754, 0.2345], ["H", "2i", 0.1601, 0.7567, 0.7231], ["H", "2i", 0.1845, 0.1816, 0.7725], ["H", "2i", 0.1779, 0.5567, 0.9325], ["H", "2i", 0.2715, 0.7374, 0.2312], ["H", "2i", 0.2683, 0.4974, 0.6689], ["H", "2i", 0.3593, 0.725, 0.9718], ["H", "2i", 0.3197, 0.4873, 0.3967], ["H", "2i", 0.3772, 0.0251, 0.4065], ["H", "2i", 0.3662, 0.4291, 0.1176], ["H", "2i", 0.4445, 0.6673, 0.7011], ["H", "2i", 0.4553, 0.4026, 0.8547], ["H", "2i", 0.4905, 0.6591, 0.4166], ["H", "2i", 0.4899, 0.0147, 0.8545], ["O", "2i", 0.0405, 0.2622, 0.5653], ["O", "2i", 0.2588, 0.8185, 0.5478], ["N", "2i", 0.0368, 0.2315, 0.9612], ["N", "2i", 0.1263, 0.7231, 0.8204], ["N", "2i", 0.167, 0.1265, 0.3159], ["N", "2i", 0.3039, 0.1015, 0.9406], ["N", "2i", 0.3912, 0.036, 0.1755]], "relaxed_in": "r²SCAN+rVV10", "starting_structure": "a measured one from the Crystallography Open Database"}, "values": {"sites": {"C1": {"Vzz_1e21_V_per_m2": 2.57, "asymmetry": 0.42}, "C2": {"Vzz_1e21_V_per_m2": 4.17, "asymmetry": 0.78}, "C3": {"Vzz_1e21_V_per_m2": -1.43, "asymmetry": 0.57}, "C4": {"Vzz_1e21_V_per_m2": 2.92, "asymmetry": 0.89}, "C5": {"Vzz_1e21_V_per_m2": 0.83, "asymmetry": 0.74}, "C6": {"Vzz_1e21_V_per_m2": 3.1, "asymmetry": 0.11}, "C7": {"Vzz_1e21_V_per_m2": -2.11, "asymmetry": 0.22}, "C8": {"Vzz_1e21_V_per_m2": -2.47, "asymmetry": 0.38}, "C9": {"Vzz_1e21_V_per_m2": -0.7, "asymmetry": 0.87}, "C10": {"Vzz_1e21_V_per_m2": 0.69, "asymmetry": 0.88}, "C11": {"Vzz_1e21_V_per_m2": -0.43, "asymmetry": 0.45}, "H1": {"Vzz_1e21_V_per_m2": 1.69, "asymmetry": 0.17, "isotope": "2H", "quadrupole_coupling_size_MHz": 0.116, "highest_NQR_line_MHz": 0.092}, "H2": {"Vzz_1e21_V_per_m2": 2.77, "asymmetry": 0.04, "isotope": "2H", "quadrupole_coupling_size_MHz": 0.192, "highest_NQR_line_MHz": 0.146}, "H3": {"Vzz_1e21_V_per_m2": 3.13, "asymmetry": 0.22, "isotope": "2H", "quadrupole_coupling_size_MHz": 0.217, "highest_NQR_line_MHz": 0.174}, "H4": {"Vzz_1e21_V_per_m2": 2.74, "asymmetry": 0.07, "isotope": "2H", "quadrupole_coupling_size_MHz": 0.19, "highest_NQR_line_MHz": 0.146}, "H5": {"Vzz_1e21_V_per_m2": 2.65, "asymmetry": 0.07, "isotope": "2H", "quadrupole_coupling_size_MHz": 0.183, "highest_NQR_line_MHz": 0.14}, "H6": {"Vzz_1e21_V_per_m2": 2.72, "asymmetry": 0.04, "isotope": "2H", "quadrupole_coupling_size_MHz": 0.188, "highest_NQR_line_MHz": 0.143}, "H7": {"Vzz_1e21_V_per_m2": 2.66, "asymmetry": 0.04, "isotope": "2H", "quadrupole_coupling_size_MHz": 0.184, "highest_NQR_line_MHz": 0.14}, "H8": {"Vzz_1e21_V_per_m2": 2.65, "asymmetry": 0.05, "isotope": "2H", "quadrupole_coupling_size_MHz": 0.183, "highest_NQR_line_MHz": 0.14}, "H9": {"Vzz_1e21_V_per_m2": 2.7, "asymmetry": 0.04, "isotope": "2H", "quadrupole_coupling_size_MHz": 0.186, "highest_NQR_line_MHz": 0.141}, "H10": {"Vzz_1e21_V_per_m2": 2.88, "asymmetry": 0.1, "isotope": "2H", "quadrupole_coupling_size_MHz": 0.199, "highest_NQR_line_MHz": 0.154}, "H11": {"Vzz_1e21_V_per_m2": 2.73, "asymmetry": 0.02, "isotope": "2H", "quadrupole_coupling_size_MHz": 0.189, "highest_NQR_line_MHz": 0.143}, "H12": {"Vzz_1e21_V_per_m2": 2.7, "asymmetry": 0.04, "isotope": "2H", "quadrupole_coupling_size_MHz": 0.187, "highest_NQR_line_MHz": 0.142}, "H13": {"Vzz_1e21_V_per_m2": 2.73, "asymmetry": 0.02, "isotope": "2H", "quadrupole_coupling_size_MHz": 0.189, "highest_NQR_line_MHz": 0.142}, "H14": {"Vzz_1e21_V_per_m2": 2.72, "asymmetry": 0.02, "isotope": "2H", "quadrupole_coupling_size_MHz": 0.188, "highest_NQR_line_MHz": 0.142}, "H15": {"Vzz_1e21_V_per_m2": 2.17, "asymmetry": 0.22, "isotope": "2H", "quadrupole_coupling_size_MHz": 0.15, "highest_NQR_line_MHz": 0.121}, "O1": {"Vzz_1e21_V_per_m2": 11.7, "asymmetry": 0.08, "isotope": "17O", "quadrupole_coupling_size_MHz": 7.24, "highest_NQR_line_MHz": 2.17}, "O2": {"Vzz_1e21_V_per_m2": -14.4, "asymmetry": 0.16, "isotope": "17O", "quadrupole_coupling_size_MHz": 8.91, "highest_NQR_line_MHz": 2.66}, "N1": {"Vzz_1e21_V_per_m2": -8.2, "asymmetry": 0.22, "Vzz_axis": "at 58° to its shortest bond (to C)", "isotope": "14N", "quadrupole_coupling_size_MHz": 4.05, "highest_NQR_line_MHz": 3.27}, "N2": {"Vzz_1e21_V_per_m2": -7.87, "asymmetry": 0.31, "Vzz_axis": "at 87° to the line to its nearest atom, an H", "isotope": "14N", "quadrupole_coupling_size_MHz": 3.89, "highest_NQR_line_MHz": 3.22}, "N3": {"Vzz_1e21_V_per_m2": -6.14, "asymmetry": 0.44, "Vzz_axis": "at 50° to its shortest bond (to C)", "isotope": "14N", "quadrupole_coupling_size_MHz": 3.04, "highest_NQR_line_MHz": 2.61}, "N4": {"Vzz_1e21_V_per_m2": -6.32, "asymmetry": 0.44, "Vzz_axis": "at 54° to its shortest bond (to C)", "isotope": "14N", "quadrupole_coupling_size_MHz": 3.12, "highest_NQR_line_MHz": 2.69}, "N5": {"Vzz_1e21_V_per_m2": -4.26, "asymmetry": 0.73, "Vzz_axis": "at 90° to the line to its nearest atom, an H", "isotope": "14N", "quadrupole_coupling_size_MHz": 2.11, "highest_NQR_line_MHz": 1.96}}}, "ground_state": {"method": "r²SCAN+rVV10", "program": "dft", "energy_above_hull_meV_per_atom": 142, "magnetic_order": "none"}, "notes_on_the_results": {"notes": ["By Löwdin's projections, N1's p orbital along the axis of Vzz holds 1.61 electrons, and the two across it 1.19 each on average; N2's p orbital along the axis of Vzz holds 1.61 electrons, and the two across it 1.23 each on average; N4's p orbital along the axis of Vzz holds 1.54 electrons, and the two across it 1.22 each on average. These counts move charge from anions to cations, so they compare only between sites with like neighbours, and to about 0.03 electron. In our tests such counts followed large changes of a gradient, but not always those of about 10%.", "Where the asymmetry is near 1, Vzz's sign and axis say little.", "The remaining notes are on the crystal's structure and ground state.", "Its volume ends 6% smaller than in the measured structure from which it began. The calculation leaves out thermal and zero-point expansion."]}, "run_times": {"this_property": ["r²SCAN+rVV10 single point with electric field gradients (66 atoms, 72 k-points): 25 s on 16 vCPUs (Intel Xeon).", "r²SCAN+rVV10 single point (66 atoms, 72 k-points): 38 s on 16 vCPUs (Intel Xeon).", "Together these used 17 vCPU-minutes."]}}